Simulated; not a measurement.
{"formula": "Nb3Pb", "space_group": "Pm-3n", "property": "magnetic moments under pressure", "method": {"name": "r²SCAN, from cells of slightly less and more volume with the shape and atoms relaxed, at 0 K", "program": "dft", "known_error": "In our tests of r²SCAN on three strongly magnetic metals, the net moment's fall with pressure was within 12% of the measured one in two of them, but three times too small in YFe₂, and in 29 crystals whose d ln m/d ln V was 1 or more, another meta-GGA found no magnetic order in half, and typically differed by a factor of two in the rest."}, "notes": ["The values leave out spin–orbit coupling."], "caution": "Some of these results are doubtful; see the notes after them.", "structure": {"cell": {"a": 5.352}, "sites": [["Nb", "6c", 0.25, 0, 0.5], ["Pb", "2a", 0, 0, 0]], "relaxed_in": "r²SCAN", "starting_structure": "a measured one from the Crystallography Open Database"}, "values": {"log_moment_slope_with_log_volume": null, "hydrostatic_bulk_modulus_GPa": 162}, "ground_state": {"method": "r²SCAN", "program": "dft", "energy_above_hull_meV_per_atom": 34, "magnetic_order": "ferromagnetic", "kind_of_order_is_decided_in_this_method": false}, "notes_on_the_results": {"notes": ["With 2% less and more volume (steps of 0.02 in ln V), and the shape and atoms relaxed, in the same magnetic order, the pressure changes by +3.38 and −3.10 GPa, which is a bulk modulus of 162 GPa.", "The integral of the spin density's size, which is 0.08 μB per atom, changes by +1.65% when squeezed and by −7.33% when stretched. Those make no single slope, as where the spin state changes. The squeezed side alone gives a d ln m/d ln V of −0.82 and the stretched side −3.66, and neither counts as a result.", "Its elastic constants didn't settle whether the structure is mechanically stable, and these results are for it with its symmetry kept.", "The remaining notes are on the crystal's structure and ground state.", "DFT often gives a metal weak moments that the real one lacks, so this one's may not be real."]}, "run_times": {"this_property": ["r²SCAN relaxation in a fixed cell, 3 runs (8 atoms, 9×9×9 k-mesh, spin-polarised, 1 step): 7 to 8 s each on 16 vCPUs (AMD EPYC), summing to 23 s."]}}